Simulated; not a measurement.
{"property": "core-level binding energies and their shifts (XPS)", "surface": "bare C54-TiSi₂(001)", "species": "AlMe3 (trimethylaluminium), adsorbed whole. 3 of its C are each bonded to 1 Ti of the surface; its Al is bonded to 1 Si and 2 Ti of the surface; 2 of its H are each bonded to 1 Ti of the surface. Within the slab 2 Si–Si and 2 Si–Ti bonds opened and 1 Si–Ti and 1 Si–Si bonds formed.", "structure_from": "r²SCAN+rVV10 in our DFT code relaxed it, after a search with a learned potential. It's the lowest structure found in which the adsorbate stays whole, and its reactions, which may lead lower, weren't searched for. In that functional it lies at -1.95 eV from the clean slab and the free adsorbate.", "series": ["Core levels after adsorption of the methylaluminium chlorides on bare C54-TiSi₂(001), changing the number of Cl", "Core levels after adsorption of compounds of Al on bare C54-TiSi₂(001), changing the ligands", "Core levels after adsorption of the compounds MMe3 on bare C54-TiSi₂(001), changing the central atom M", "Core levels after adsorption of AlMe3 on bare silicides and aluminides, changing the compound"], "slab": "The slab was cut from the bulk crystal, with 4 atomic layers. The lowest 2 are held at the bulk's places. Here its cell has 32 Ti, 64 Si, Al, 3 C and 9 H in all, on 1.57 nm², which makes 0.64 of the added species per nm². This four-layer slab takes a slight (2×1) distortion, which is calculated and not a measured one. The clean face is metastable, as a rearranged form of a slab of 96 atoms lies about 1.1 eV lower in r²SCAN+rVV10.", "definition": "A binding energy is the energy that takes one electron out of that atom's core shell, with the other electrons relaxed and the nuclei held, as in the main line of an X-ray photoelectron spectrum (XPS). It counts from the Fermi level. For a shift from a gas, the clean face's work function is added. A shift is this line less the other, so that a positive one is a higher binding energy. Its initial-state part is the change in the depth of the shell's Kohn–Sham level without a hole, and its final-state part is the rest, which is negative where the hole is better screened. Satellites, multiplets and vibrations are left out.", "method": "Plane-wave PAW DFT in VASP 6.6.1, in r²SCAN, RPBE and PBEsol, all on that one structure, with a cutoff of 450 eV, real-space projectors, Gaussian smearing of 0.15 eV, a Γ-centred 3×3 mesh, and the Coulomb kernel cut off across the vacuum. The PAW files are Ti_sv, Si_GW, Al_GW, C and H. Each energy is the difference of two self-consistent total energies, with and without the hole (ΔSCF). The hole is spherical and has no spin, and the rest of the core is frozen. The runs have no spin. The electron goes to the Fermi level. Our own classical correction, for a charge and its mirror image with the calculated dipole, takes out the repulsion of the hole's periodic images. Charges are Bader's, from critic2, and count the hole's own. They're only a rough guide to a shift, since a hole makes its atom's basin swell, and the border between two atoms of one element moves easily. So a species' gain of Bader electrons overstates what the hole draws from the slab, most of all where its atom is bonded to the surface. A bond here is a distance within about 0.4 Å of the sum of two covalent radii.", "scale": "The calculation gives only differences, so each functional is made to match one measured line of each element, which no shift depends on: Al 2p3/2 at 72.7 eV from the Fermi level in aluminium (as given by Preobrajenski et al., 2021); C 1s at 290.84 eV in CH4 gas (as given by Wang and Chong, 2025); Ti 2p3/2 at 453.8 eV from the Fermi level in titanium (as given by the X-Ray Data Booklet); Si 2p3/2 at 107.1 eV in SiH4 gas (our estimate from the 107.3 eV that Ozaki et al., 2016 give for Si 2p, which we take for the doublet's centre).", "known_errors": "Our lab check was on faces of metals, clean and with atoms or small molecules. r²SCAN missed 19 measured shifts of the substrate's own top atoms by 0.07 eV on average, or 20% of their mean size (RPBE by 0.06 eV and PBEsol by 0.06 eV), and by 0.1 at most, and had the right sign in 15 of the 15 of 0.2 eV or more. It missed 34 binding energies by 0.20 eV on average, or 0.05% (RPBE by 0.26 eV and PBEsol by 0.27 eV), and by 0.7 at most. In a change of those from one species or surface to another it missed by 0.29 eV, or 23% of the changes' mean size. That met our own marks. It had no case like this one, with such a species on this sort of substrate, so these values' errors may be larger. The scale of Al and Ti is set in a metallic crystal, and carries over to other materials less well. On such scales r²SCAN's binding energies of gases were off from measurements by -0.1 to +0.1 eV for Sn, -1.2 to -0.3 eV for Ti, -1.1 to -0.3 eV for Cr, +0.3 to +0.4 eV for Fe and +0.2 to +0.9 eV for Co (at most 0.3%), and no other element was tested. A distance between such a line and another element's has that error too, and shifts between like compounds should be surer. On the molecules by which we chose the PAW files, r²SCAN's shifts differed on average from those of all-electron PySCF, whose whole core relaxes, by 0.15 eV for Al (6%; 6 molecules; 0.09 eV in the final-state part alone), 0.05 eV for C (1%; 10 molecules; 0.03 eV in the final-state part alone), 0.09 eV for Ti (3%; 3 molecules; 0.10 eV in the final-state part alone) and 0.18 eV for Si (7%; 6 molecules; 0.11 eV in the final-state part alone). In tests on Al, Cu or Ru, a line moved by 0.02 eV on average and 0.07 at most with the holes twice as far apart, at the same coverage (6 holes, in PBEsol); by 0.01 eV on average and 0.02 at most with a finer k-mesh (6 holes, in PBEsol); by 0.04 eV on average and 0.14 at most with a cutoff of 600 eV and exact projectors (6 holes, in r²SCAN). At the top of a tall species the holes' distance moved one by 0.11 eV. No thicker slab of a metal was tested. No shift of a surface species from a free molecule was checked against measurements, and such a one also has the error of the face's vacuum level. The lines are for this coverage, and include the field of the species in the other cells. In three PBEsol tests outside metals, a quarter of the coverage moved a line by 0.14 to 0.37 eV, or 14 to 27% of the species' change to the vacuum level. A line also depends on its structure: bonds 0.02 Å shorter moved one molecule's Hf 4f by 0.22 eV.", "substrate": {"about": "Its own lines are of a hole in a supercell of 108 atoms of the bulk crystal, at the slab's calculated lattice. The scales' crystals have lattices of their own, so even a pure metal's line can differ a little from the one that sets its scale.", "binding_energy_eV": {"Ti 2p3/2": {"r²SCAN": 453.35, "RPBE": 453.39, "PBEsol": 453.36}, "Si 2p3/2": {"r²SCAN": 98.97, "RPBE": 99.08, "PBEsol": 99.16}}, "clean_face's_work_function_eV": {"r²SCAN": 3.76, "RPBE": 3.66, "PBEsol": 3.84}, "work_function_with_the_species_in_r²SCAN_eV": 3.6}, "lines": [{"line": "Al 2p3/2", "atom": "Al1", "which_is": "Al in AlMe3, bonded to 3 C, and to Si and 2 Ti of the surface", "atoms_like_it_with_itself": 1, "bond_lengths_ang": {"C": [2.08, 2.1, 2.12], "surface Si": [2.58], "surface Ti": [2.93, 3.0]}, "height_over_the_clean_face's_outermost_heavy_atom_ang": 1.4, "binding_energy_eV": {"r²SCAN": 73.52, "RPBE": 73.48, "PBEsol": 73.43}, "shifts": [{"from": "free AlMe3's Al bonded to 3 C", "eV": {"r²SCAN": -2.06, "RPBE": -2.14, "PBEsol": -2.05}, "initial-state_part_in_r²SCAN_eV": 1.07, "final-state_part_in_r²SCAN_eV": -3.13}], "in_r²SCAN": {"bader_charge_without_and_with_the_hole_e": [2.14, 1.48], "species'_gain_of_bader_electrons_with_the_hole": 1.24, "correction_for_the_hole's_images_already_included_eV": 0.0}}, {"line": "C 1s", "atom": "C2", "which_is": "C in AlMe3, bonded to 3 H and Al, and to Ti of the surface", "atoms_like_it_with_itself": 3, "bond_lengths_ang": {"H": [1.09, 1.1, 1.11], "Al": [2.12], "surface Ti": [2.35]}, "height_over_the_clean_face's_outermost_heavy_atom_ang": 2.2, "binding_energy_eV": {"r²SCAN": 284.1, "RPBE": 284.1, "PBEsol": 284.16}, "shifts": [{"from": "free AlMe3's C bonded to 3 H and Al", "eV": {"r²SCAN": -1.59, "RPBE": -1.68, "PBEsol": -1.54}, "initial-state_part_in_r²SCAN_eV": 1.16, "final-state_part_in_r²SCAN_eV": -2.75}], "in_r²SCAN": {"bader_charge_without_and_with_the_hole_e": [-0.8, -1.41], "species'_gain_of_bader_electrons_with_the_hole": 0.44, "range_of_the_like_atoms'_initial-state_shifts_from_this_one_eV": [-0.14, 0.05], "correction_for_the_hole's_images_already_included_eV": -0.02}}, {"line": "Ti 2p3/2", "atom": "Ti3", "which_is": "surface Ti bonded to H and 7 Si, and to C and Al of the species", "atoms_like_it_with_itself": 1, "bond_lengths_ang": {"H": [2.1], "Si": "2.57 to 2.78", "species C": [2.38], "species Al": [2.93]}, "height_over_the_clean_face's_outermost_heavy_atom_ang": 0.1, "binding_energy_eV": {"r²SCAN": 453.91, "RPBE": 453.9, "PBEsol": 453.87}, "shifts": [{"from": "the substrate's own line", "eV": {"r²SCAN": 0.56, "RPBE": 0.51, "PBEsol": 0.51}, "initial-state_part_in_r²SCAN_eV": 0.87, "final-state_part_in_r²SCAN_eV": -0.31}], "in_r²SCAN": {"bader_charge_without_and_with_the_hole_e": [1.27, 0.86], "correction_for_the_hole's_images_already_included_eV": 0.0}}, {"line": "Si 2p3/2", "atom": "Si4", "which_is": "surface Si bonded to 3 Si and 4 Ti, and to Al of the species", "atoms_like_it_with_itself": 1, "bond_lengths_ang": {"Si": [2.29, 2.32, 2.37], "Ti": [2.52, 2.53, 2.75, 2.93], "species Al": [2.58]}, "height_over_the_clean_face's_outermost_heavy_atom_ang": -0.6, "binding_energy_eV": {"r²SCAN": 98.98, "RPBE": 99.08, "PBEsol": 99.17}, "shifts": [{"from": "the substrate's own line", "eV": {"r²SCAN": 0.01, "RPBE": 0.0, "PBEsol": 0.02}, "initial-state_part_in_r²SCAN_eV": -0.12, "final-state_part_in_r²SCAN_eV": 0.13}], "in_r²SCAN": {"bader_charge_without_and_with_the_hole_e": [-0.97, -1.88], "correction_for_the_hole's_images_already_included_eV": 0.0}}, {"line": "Ti 2p3/2", "atom": "Ti5", "which_is": "surface Ti bonded to H and 8 Si, and to C and Al of the species", "atoms_like_it_with_itself": 1, "bond_lengths_ang": {"H": [2.12], "Si": "2.52 to 3.00", "species C": [2.55], "species Al": [3.0]}, "height_over_the_clean_face's_outermost_heavy_atom_ang": 0.1, "binding_energy_eV": {"r²SCAN": 454.06, "RPBE": 454.03, "PBEsol": 454.0}, "shifts": [{"from": "the substrate's own line", "eV": {"r²SCAN": 0.7, "RPBE": 0.64, "PBEsol": 0.64}, "initial-state_part_in_r²SCAN_eV": 1.12, "final-state_part_in_r²SCAN_eV": -0.42}], "in_r²SCAN": {"bader_charge_without_and_with_the_hole_e": [1.3, 0.91], "correction_for_the_hole's_images_already_included_eV": 0.0}}, {"line": "Ti 2p3/2", "atom": "Ti6", "which_is": "surface Ti bonded to 7 Si, and to C of the species", "atoms_like_it_with_itself": 1, "bond_lengths_ang": {"Si": "2.53 to 2.80", "species C": [2.35]}, "height_over_the_clean_face's_outermost_heavy_atom_ang": 0.1, "binding_energy_eV": {"r²SCAN": 454.09, "RPBE": 454.06, "PBEsol": 454.03}, "shifts": [{"from": "the substrate's own line", "eV": {"r²SCAN": 0.74, "RPBE": 0.67, "PBEsol": 0.67}, "initial-state_part_in_r²SCAN_eV": 1.11, "final-state_part_in_r²SCAN_eV": -0.37}], "in_r²SCAN": {"bader_charge_without_and_with_the_hole_e": [1.29, 0.9], "correction_for_the_hole's_images_already_included_eV": 0.0}}], "agreement_of_the_functionals": {"shifts_whose_sign_they_agree_on": 5, "shifts_whose_sign_they_disagree_on": 0, "other_shifts_within_0.1_eV_of_zero_in_one_or_more": 1, "their_mean_span": "0.07 eV, or 7% of the shifts' mean size"}, "clean_face's_top_atoms'_binding_energies_in_r²SCAN_eV": ["Si bonded to 2 Si and 4 Ti, 0.1 Å deep: 99.04", "Ti bonded to 8 Si, 0.1 Å deep: 453.74", "Ti bonded to 10 Si, 2.2 Å deep: 453.35", "Ti bonded to 10 Si, 2.1 Å deep: 453.68", "Si bonded to 2 Si and 5 Ti, 2.2 Å deep: 99.11"], "structure": {"about": "In Å, with z along the outward normal. The atoms with lines are numbered, and the rest of the species and the slab's nearest atoms follow.", "cell_ang": [[12.547, 0.0, 0.0], [-1.763, 12.492, 0.0], [0.0, 0.0, 20.0]], "atoms": ["Al1 0.00 0.00 0.00", "C2 -1.91 0.36 0.86", "Ti3 1.60 2.07 -1.33", "Si4 -1.18 -1.20 -1.96", "Ti5 0.80 -2.60 -1.26", "Ti6 -2.87 0.54 -1.27", "C 0.64 -1.65 1.10", "H 1.48 -1.22 1.66", "H 1.03 -2.65 0.84", "H -0.17 -1.88 1.79", "H -1.60 0.23 1.90", "H -2.71 -0.40 0.75", "H -2.36 1.36 0.85", "C 0.95 1.63 0.92", "H 0.20 2.35 1.26", "H 1.25 1.03 1.78", "H 1.88 2.21 0.74", "Si -2.63 -0.70 -3.65", "Si 0.38 -1.50 -3.65", "Si -1.89 -3.09 -0.71", "Si 2.34 -0.39 -1.53", "Si 1.11 3.33 -3.54", "Si -3.72 3.01 -1.46", "Si 2.02 0.77 -3.57", "Si -3.39 1.78 -3.55", "Si 3.39 4.03 -1.41", "Si 1.17 -4.05 -3.49", "Si -0.67 -4.90 -1.44", "Si 0.74 4.67 -1.43", "Ti -1.56 -3.45 -3.48", "Si -4.70 -1.51 -1.37", "Si 4.29 1.49 -1.47", "Si 3.45 -3.39 -1.43", "Si -1.10 2.69 -1.56", "Si -5.64 0.88 -1.41", "Ti -0.65 1.21 -3.53", "Si 1.74 -5.45 -1.31", "Ti 2.94 -1.90 -3.51", "Ti 3.83 2.79 -3.61", "Ti -5.19 -0.32 -3.60"]}, "run_times": ["the ground state of a slab in VASP, in PBEsol and then RPBE and then r²SCAN (109 atoms): 2,678 s on 16 vCPUs (Intel Xeon).", "a core hole of a slab in VASP, in PBEsol and then RPBE and then r²SCAN, 6 runs (109 atoms): 2,674 to 4,328 s each on 16 vCPUs (AMD EPYC, Intel Xeon)."]}